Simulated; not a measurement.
{"formula": "NiAu2GaO4", "space_group": "P-3m1", "property": "electric field gradients and quadrupole couplings", "method": {"name": "r²SCAN+U (U = 2.4 eV on Ni)", "program": "our DFT code", "known_error": "These runs use our DFT code's usual PAW data, as the ground state did."}, "notes": ["The gradients are for atoms at rest. Vzz is the tensor's principal value of largest size. A coupling is the size of eQVzz/h, for the isotope's tabulated quadrupole moment Q (Stone, IAEA, INDC(NDS)-0833, 2021). A site's number counts its element's sites in the structure's order.", "Spin–orbit coupling is left out, which can move the gradients at and beside Au. In our tests it moved some heavy elements' by next to nothing, and Bi's in Bi₂Se₃ by over half.", "The gradients are those of the magnetic state, whose order, uneven filling of the orbitals or slight distortion can give a site a gradient or an asymmetry that the structure's symmetry forbids. Where it makes a site's atoms differ, the largest is given. An NQR line leaves out the hyperfine field of that order, which would split it.", "The remaining notes are on the crystal's structure and ground state.", "r²SCAN+U can choose the wrong magnetic order, or give one to a crystal that really has none."], "caution": "Some of these results are doubtful; see the notes after them.", "values": {"sites": {"Ni": {"Vzz_1e21_V_per_m2": -1.03, "asymmetry": 0.35, "isotope": "61Ni", "quadrupole_coupling_size_MHz": 4.05, "highest_NQR_line_MHz": 2.07}, "Au": {"Vzz_1e21_V_per_m2": -17.9, "asymmetry": 0.07, "Vzz_axis": "along c (towards a neighbouring O)", "isotope": "197Au", "quadrupole_coupling_size_MHz": 236, "highest_NQR_line_MHz": 118}, "Ga": {"Vzz_1e21_V_per_m2": 3.63, "asymmetry": 0.08, "isotope": "69Ga", "quadrupole_coupling_size_MHz": 15.0, "highest_NQR_line_MHz": 7.52}, "O1": {"Vzz_1e21_V_per_m2": 9.53, "asymmetry": 0.45, "isotope": "17O", "quadrupole_coupling_size_MHz": 5.9, "highest_NQR_line_MHz": 1.71}, "O2": {"Vzz_1e21_V_per_m2": 4.09, "asymmetry": 0.02, "isotope": "17O", "quadrupole_coupling_size_MHz": 2.53, "highest_NQR_line_MHz": 0.759}}}, "structure": {"cell": {"a": 2.99, "c": 12.189}, "sites": [["Ni", "1a", 0, 0, 0], ["Au", "2d", "1/3", "2/3", 0.2463], ["Ga", "1b", 0, 0, 0.5], ["O", "2d", "1/3", "2/3", 0.0827], ["O", "2d", "1/3", "2/3", 0.4184]], "relaxed_in": "r²SCAN+U (U = 2.4 eV on Ni)", "starting_structure": "a calculated one from the Open Quantum Materials Database"}, "ground_state": {"method": "r²SCAN+U", "program": "our DFT code", "energy_above_hull_meV_per_atom": 3, "magnetic_order": "antiferromagnetic"}, "notes_on_the_results": {"notes": ["By Löwdin's projections in our DFT code, Au's d orbitals hold 9.47 electrons, and dxy + dx²−y² − (dxz + dyz)/2 − dz² is +0.40, with z along the axis of Vzz. These counts move charge from anions to cations, so they compare only between sites with like neighbours, and to about 0.03 electron. A positive imbalance makes Vzz more positive, but uneven p orbitals, which aren't counted, often outweigh it.", "The gradient at Au is less sure than the known error says. Those of linear gold(I) were 11 to 38% too small, and those of square-planar gold(III) up to 1.9 mm/s off, most of all where the measured one is near zero.", "The gradient at Ni is less sure than the known error says. In our repeats of gradients over 0.3 × 10²¹ V/m² that passed our other checks, our DFT code's and VASP's sizes differed by over a quarter at 17 of 48 sites of Ni, against 4% of the sites of most other elements.", "At Ni, Ga, O1 and O2, a coarser mesh of k-points may change the gradient by up to a quarter, or by 0.04 × 10²¹ V/m² where it is small.", "The remaining notes are on the crystal's structure and ground state.", "In its magnetic order, a distortion strains the crystal by up to 0.7% and shifts atoms by up to 0.03 Å, which is averaged out in the structure that is given.", "The electrons with a U may settle in several states, and this is the lowest that a search found in this cell.", "The crystal comes out as a metal with its U, which suits insulators: a U favours moments, and an order of charges or orbitals that would open a gap can be missed."]}, "run_times": {"this_property": ["Our DFT code, r²SCAN+U single point with electric field gradients (16 atoms, 1,152 k-points, spin-polarised): 90 s on 16 vCPUs (Intel Xeon).", "Our DFT code, r²SCAN+U single point with electric field gradients on a coarser k-mesh as a check (16 atoms, 480 k-points, spin-polarised): 58 s on 16 vCPUs (Intel Xeon).", "Our DFT code, r²SCAN+U single point (16 atoms, 576 k-points, spin-polarised): 71 s on 16 vCPUs (AMD EPYC).", "Together these used 58 vCPU-minutes."]}}